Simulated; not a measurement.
{"material": "amorphous SiO₂/largely crystalline HfO₂ with an oxide layer of 75% Ti and 25% Tc", "family": "dipole layers between amorphous silica and largely crystalline hafnia", "design": {"dopant": "Tc", "codopant": "Ti", "share": 75}, "added_cations_1e14_per_cm2": {"Tc": 1.81, "Ti": 5.44}, "method": "Learned potentials made this structure. NEP89 quenched the two films, and PET-MAD relaxed them, and then, with every mass set to 25 u, melted the middle of the stack at 5000 K, held it at 3200 K for 4.5 ps, cooled it to 1400 K in 9 ps and then to 100 K, and relaxed it. r²SCAN at 500 eV (PAW, Γ point, dipole correction) then relaxed it for up to 12 steps, towards 0.12 eV/Å. Atoms tagged 0 stayed where the potentials put them, and those tagged 2 moved as one body. The undoped stacks' and crystalline oxides' values were calculated beforehand in the DFT code, with the same PAW files. A threshold shift is the vacuum step of a blank, which is the same stack with a layer of HfO₂, less this stack's. In trials with Tc alone, no chain of bonds joined the silica to the hafnia in 8 of 11 cells. The shift of such a cell is that of two separate faces with the oxide between them, and not of a bonded gate stack.", "check_against_measurements": "This method missed its check: for six elements, differences between mean shifts were 0.32 V off, where 0.25 was allowed and predicting no change gives 0.44. That supports a large change's direction, and not its size. The other quantities are unchecked. No measured shift was compared for Tc. Measured with Ti alone, in other stacks: about +0.25 V for 1 nm of its oxide (Maeng et al., Applied Physics Letters 96, 082905, 2010).", "limits": "There is no silicon channel, gate metal or fixed charge, and the layer was put at the interface by hand. The potentials have no explicit long-range electrostatics. PET-MAD's energies favour large dipoles more than r²SCAN's do, so it probably exaggerates differences between layers. The slab's free faces can set its gap. The melt's height is fixed by an assumed volume for each oxide, which the added thickness mostly repeats.", "note": "This is one small glass. Its step scatters from glass to glass by 0.6 to 1.2 V, depending on the layer, so only the mean of many is a prediction. A state's shares are as the DFT code divides it among the atoms, and another division would give other shares.", "zero_of_the_shifts": "The blank only adds HfO₂ to HfO₂, which should shift nothing, yet its vacuum step lies 0.26 ± 0.05 V from that of the stack with no layer, for an unknown cause. So the zero of these shifts is unsure by about that much, and those from the blank were mostly more negative than the measured ones.", "threshold_shift_of_all_cells_V": {"mean": -0.349, "standard_error": 0.079, "cells": 114, "mean_from_the_stack_with_no_layer": -0.101}, "r2SCAN": {"vacuum_step_hafnia_less_silica_eV": -0.671, "slab_gap_eV": 0.988, "highest_filled_state_shares": {"O": 0.95, "Si": 0.0, "Hf": 0.04, "Tc": 0.0, "Ti": 0.0}, "lowest_empty_state_shares": {"O": 0.46, "Si": 0.0, "Hf": 0.01, "Tc": 0.45, "Ti": 0.07}, "threshold_shift_V": -0.757, "largest_force_left_eV_per_angstrom": 0.089, "dopants": {"Tc": {"effective_coordination_number": 4.33, "oxygen_bond_angstrom": 1.755, "share_of_its_oxygens_on_Si": 0.0, "share_of_its_oxygens_on_Hf": 0.78}, "Ti": {"effective_coordination_number": 4.11, "oxygen_bond_angstrom": 1.857, "share_of_its_oxygens_on_Si": 0.18, "share_of_its_oxygens_on_Hf": 0.68}}, "Si_O_Si_bridges": 43, "oxygens_on_one_Si": 9, "O_O_bonds": 0}, "structure_from_the_learned_potentials": {"cell_angstrom": [10.5, 10.5, 30.0], "elements": "O Si Si Si O O O Si O O O Si Si O Si O Si Si Si O Si O O Si O O O Si Si O O O O O Si O O Si O O Si O O O O Si O O Si O O O O Si O Si O O O Si Si O O Si O O O O O O O O O O O O O O O Hf O O O Hf O O O Hf O O Hf O Hf O O O O Hf O O O Hf O O Hf O O Hf Hf Hf O O O Hf O Hf O O O O O Hf Hf Hf Hf O O O Hf Hf O O Hf O O O Hf Hf Hf O Hf O O O O O O O O Tc O O O O O O O Ti O O Ti O O O Ti O Tc Ti Ti O Ti", "tags": "001111000001101110010001101001100011101001111100110101001111100011011110122121111112121212212111211222211221211221212212121221111222122211212221111111111111111111111111111", "positions_angstrom": [[3.377, 3.662, 6.001], [4.443, 4.417, 6.985], [8.118, 5.035, 9.411], [3.294, 9.065, 14.441], [7.368, 2.962, 12.663], [2.2, 7.578, 11.514], [4.053, 10.207, 8.449], [3.452, 9.07, 7.446], [10.32, 10.194, 5.814], [0.429, 7.787, 7.097], [9.6, 4.135, 7.312], [3.74, 7.913, 11.852], [5.324, 8.84, 9.204], [0.727, 4.237, 5.357], [4.286, 1.45, 14.585], [10.459, 1.33, 18.953], [0.731, 8.189, 11.278], [1.226, 7.245, 8.446], [0.24, 4.218, 8.431], [2.644, 4.342, 12.543], [5.361, 7.169, 6.929], [0.87, 9.965, 8.269], [9.397, 2.346, 5.323], [8.456, 7.162, 11.752], [0.732, 1.394, 10.068], [4.699, 8.564, 6.542], [0.811, 4.474, 16.505], [9.644, 3.925, 5.725], [10.428, 0.563, 8.944], [0.817, 9.78, 11.636], [9.099, 10.464, 9.729], [4.219, 6.012, 6.862], [7.773, 5.666, 7.956], [6.551, 6.678, 5.937], [2.102, 2.999, 13.281], [5.279, 1.438, 13.285], [9.577, 4.199, 9.643], [0.819, 9.331, 6.769], [5.017, 1.488, 16.03], [2.749, 7.837, 8.284], [1.814, 3.294, 6.203], [8.247, 6.294, 10.398], [0.572, 3.388, 13.788], [6.87, 9.622, 14.853], [3.177, 2.647, 14.43], [4.103, 5.033, 12.315], [6.019, 4.172, 6.592], [0.948, 5.666, 8.542], [7.74, 10.027, 10.529], [6.62, 9.749, 9.385], [9.992, 1.498, 7.691], [10.049, 7.424, 12.081], [1.41, 1.772, 5.793], [5.164, 3.856, 9.842], [2.364, 9.515, 6.318], [7.235, 5.285, 6.447], [4.221, 6.6, 12.65], [5.261, 2.502, 10.803], [0.464, 7.889, 9.719], [0.741, 0.893, 11.618], [6.195, 1.918, 12.027], [4.112, 3.984, 8.509], [5.928, 7.349, 8.457], [10.37, 1.303, 6.109], [6.77, 4.133, 9.653], [9.87, 1.385, 12.342], [1.483, 3.366, 7.801], [6.958, 4.183, 18.768], [4.615, 8.344, 10.559], [7.113, 0.693, 11.476], [4.457, 4.978, 10.747], [8.346, 4.826, 5.33], [6.089, 8.274, 17.318], [3.496, 5.415, 22.859], [10.494, 0.164, 22.856], [8.963, 1.41, 21.043], [6.994, 7.942, 22.669], [5.227, 1.597, 21.106], [1.803, 7.09, 16.933], [3.684, 9.336, 20.015], [5.345, 6.615, 21.079], [10.475, 4.249, 18.982], [1.956, 1.684, 12.335], [10.495, 3.941, 24.245], [8.226, 0.113, 17.198], [8.744, 2.647, 24.616], [8.621, 3.88, 20.691], [1.745, 1.278, 23.139], [1.725, 8.674, 14.492], [5.244, 7.9, 24.624], [3.496, 3.939, 24.241], [6.286, 3.971, 15.853], [5.247, 1.276, 23.139], [2.823, 5.301, 18.494], [7.336, 6.914, 18.862], [4.833, 4.094, 20.514], [3.494, 2.688, 22.655], [0.452, 8.17, 15.845], [10.378, 6.488, 14.856], [1.749, 5.087, 24.675], [3.495, 0.161, 22.853], [8.745, 6.533, 23.156], [1.744, 2.647, 24.609], [1.668, 6.676, 21.053], [6.876, 4.879, 14.113], [8.745, 10.344, 24.673], [10.496, 5.417, 22.863], [6.883, 7.894, 20.572], [10.494, 9.196, 24.251], [8.629, 0.438, 19.347], [4.057, 8.087, 15.457], [5.245, 2.646, 24.611], [10.488, 2.692, 22.658], [3.815, 7.416, 17.322], [5.246, 5.086, 24.674], [0.084, 7.897, 20.492], [10.486, 7.944, 22.67], [8.742, 7.901, 24.631], [3.63, 7.466, 19.386], [6.994, 2.69, 22.656], [8.643, 8.183, 16.424], [8.744, 1.28, 23.141], [8.71, 5.337, 19.302], [5.247, 6.528, 23.152], [6.996, 3.939, 24.244], [5.626, 9.359, 20.296], [1.638, 1.576, 21.087], [2.092, 4.004, 20.611], [6.702, 2.964, 20.5], [3.495, 9.195, 24.248], [6.997, 5.415, 22.861], [1.746, 10.342, 24.67], [0.113, 2.859, 20.551], [5.244, 10.342, 24.67], [1.742, 7.9, 24.623], [8.747, 5.088, 24.677], [3.462, 5.666, 20.441], [3.478, 2.5, 20.501], [6.995, 9.194, 24.25], [7.04, 1.518, 19.189], [1.745, 6.53, 23.153], [6.996, 0.162, 22.856], [3.493, 7.94, 22.667], [8.772, 6.646, 20.994], [8.421, 1.397, 14.756], [2.224, 1.231, 17.14], [1.432, 9.335, 19.922], [7.913, 8.688, 11.433], [10.375, 6.751, 18.842], [7.292, 7.108, 16.864], [3.87, 9.088, 12.922], [0.479, 9.583, 17.344], [8.754, 4.09, 14.546], [7.717, 6.314, 12.907], [8.734, 9.101, 20.128], [9.722, 9.618, 14.744], [3.713, 9.483, 17.913], [10.432, 4.763, 15.013], [3.255, 0.75, 19.398], [6.681, 6.596, 15.309], [1.334, 0.168, 18.434], [3.39, 0.125, 14.786], [5.176, 5.857, 17.382], [4.392, 2.752, 18.267], [5.61, 4.084, 17.497], [8.369, 5.67, 17.136], [8.279, 10.241, 15.499], [3.922, 1.047, 17.512], [9.014, 2.499, 13.468], [5.209, 4.341, 13.236], [1.133, 5.473, 18.027]]}, "structure_after_r2SCAN": {"cell_angstrom": [10.5, 10.5, 30.0], "elements": "O Si Si Si O O O Si O O O Si Si O Si O Si Si Si O Si O O Si O O O Si Si O O O O O Si O O Si O O Si O O O O Si O O Si O O O O Si O Si O O O Si Si O O Si O O O O O O O O O O O O O O O Hf O O O Hf O O O Hf O O Hf O Hf O O O O Hf O O O Hf O O Hf O O Hf Hf Hf O O O Hf O Hf O O O O O Hf Hf Hf Hf O O O Hf Hf O O Hf O O O Hf Hf Hf O Hf O O O O O O O O Tc O O O O O O O Ti O O Ti O O O Ti O Tc Ti Ti O Ti", "tags": "001111000001101110010001101001100011101001111100110101001111100011011110122121111112121212212111211222211221211221212212121221111222122211212221111111111111111111111111111", "positions_angstrom": [[3.377, 3.662, 6.001], [4.443, 4.417, 6.985], [8.148, 5.039, 9.404], [3.452, 9.286, 14.41], [7.524, 3.072, 12.519], [2.228, 7.686, 11.558], [4.053, 10.207, 8.449], [3.452, 9.07, 7.446], [10.32, 10.194, 5.814], [0.429, 7.787, 7.097], [9.6, 4.135, 7.312], [3.775, 8.032, 11.849], [5.332, 8.868, 9.175], [0.727, 4.237, 5.357], [4.44, 1.686, 14.566], [10.749, 1.698, 18.943], [0.763, 8.277, 11.276], [1.226, 7.245, 8.446], [0.24, 4.218, 8.431], [2.823, 4.433, 12.408], [5.361, 7.169, 6.929], [0.87, 9.965, 8.269], [9.397, 2.346, 5.323], [8.48, 7.255, 11.689], [0.746, 1.429, 10.036], [4.699, 8.564, 6.542], [1.001, 4.767, 16.43], [9.644, 3.925, 5.725], [10.428, 0.563, 8.944], [0.835, 9.875, 11.628], [9.105, 10.485, 9.706], [4.219, 6.012, 6.862], [7.773, 5.666, 7.956], [6.551, 6.678, 5.937], [2.214, 3.15, 13.192], [5.454, 1.624, 13.29], [9.598, 4.192, 9.65], [0.819, 9.331, 6.769], [5.189, 1.823, 15.99], [2.749, 7.837, 8.284], [1.814, 3.294, 6.203], [8.297, 6.302, 10.386], [0.708, 3.627, 13.693], [7.096, 9.957, 14.94], [3.275, 2.816, 14.356], [4.274, 5.167, 12.28], [6.019, 4.172, 6.592], [0.948, 5.666, 8.542], [7.727, 10.086, 10.466], [6.617, 9.802, 9.316], [9.992, 1.498, 7.691], [10.058, 7.532, 12.057], [1.41, 1.772, 5.793], [5.213, 3.914, 9.818], [2.364, 9.515, 6.318], [7.235, 5.285, 6.447], [4.286, 6.732, 12.644], [5.271, 2.594, 10.82], [0.501, 7.911, 9.728], [0.807, 0.991, 11.6], [6.301, 2.034, 11.975], [4.112, 3.984, 8.509], [5.928, 7.349, 8.457], [10.37, 1.303, 6.109], [6.828, 4.096, 9.613], [9.965, 1.54, 12.351], [1.483, 3.366, 7.801], [7.236, 4.566, 18.81], [4.634, 8.4, 10.534], [7.145, 0.775, 11.401], [4.664, 5.13, 10.713], [8.346, 4.826, 5.33], [6.279, 8.504, 17.253], [3.807, 5.805, 22.854], [10.806, 0.554, 22.851], [9.267, 1.773, 21.044], [7.306, 8.332, 22.664], [5.54, 1.962, 21.09], [2.076, 7.39, 16.907], [3.989, 9.634, 19.99], [5.641, 7.004, 21.062], [10.768, 4.59, 18.968], [2.03, 1.807, 12.281], [10.807, 4.331, 24.24], [8.523, 0.464, 17.177], [9.055, 3.037, 24.611], [8.94, 4.243, 20.693], [2.056, 1.667, 23.134], [1.87, 8.965, 14.536], [5.556, 8.289, 24.62], [3.807, 4.329, 24.237], [6.554, 4.23, 15.931], [5.558, 1.666, 23.134], [3.038, 5.572, 18.502], [7.642, 7.274, 18.84], [5.122, 4.456, 20.476], [3.805, 3.078, 22.65], [0.671, 8.452, 15.944], [10.556, 6.79, 14.878], [2.06, 5.477, 24.671], [3.806, 0.551, 22.848], [9.056, 6.923, 23.151], [2.056, 3.037, 24.605], [1.968, 7.046, 21.043], [6.994, 5.14, 14.185], [9.057, 10.734, 24.668], [10.807, 5.807, 22.858], [7.185, 8.259, 20.575], [10.806, 9.586, 24.246], [8.943, 0.806, 19.375], [4.258, 8.3, 15.38], [5.556, 3.036, 24.606], [10.799, 3.082, 22.653], [4.119, 7.728, 17.285], [5.557, 5.476, 24.67], [0.38, 8.233, 20.482], [10.798, 8.333, 22.665], [9.054, 8.29, 24.626], [3.903, 7.772, 19.336], [7.305, 3.08, 22.651], [8.896, 8.522, 16.471], [9.056, 1.67, 23.136], [9.009, 5.679, 19.3], [5.559, 6.918, 23.148], [7.308, 4.329, 24.239], [5.937, 9.704, 20.222], [1.939, 1.921, 21.063], [2.385, 4.346, 20.638], [7.015, 3.317, 20.503], [3.807, 9.585, 24.243], [7.308, 5.805, 22.856], [2.058, 10.732, 24.665], [0.442, 3.235, 20.562], [5.555, 10.732, 24.666], [2.054, 8.29, 24.618], [9.058, 5.478, 24.672], [3.745, 6.006, 20.44], [3.789, 2.832, 20.492], [7.307, 9.584, 24.246], [7.382, 1.905, 19.16], [2.057, 6.919, 23.148], [7.307, 0.552, 22.851], [3.804, 8.33, 22.663], [9.088, 7.008, 20.972], [8.572, 1.772, 14.76], [2.513, 1.549, 17.155], [1.729, 9.666, 19.902], [7.896, 8.747, 11.351], [10.664, 7.099, 18.799], [7.584, 7.405, 16.884], [3.926, 9.256, 12.858], [0.749, 9.918, 17.366], [8.913, 4.386, 14.397], [7.726, 6.488, 12.871], [9.036, 9.456, 20.121], [9.912, 9.946, 14.757], [4.026, 9.805, 17.883], [10.609, 5.065, 14.958], [3.543, 1.046, 19.411], [6.969, 6.856, 15.327], [1.607, 0.518, 18.464], [3.618, 0.328, 14.778], [5.385, 6.12, 17.402], [4.694, 3.026, 18.314], [5.868, 4.38, 17.575], [8.67, 5.965, 17.123], [8.515, 10.641, 15.485], [4.207, 1.327, 17.521], [9.156, 2.806, 13.341], [5.365, 4.519, 13.256], [1.388, 5.783, 17.976]]}, "run_times": ["melt and quench of 2 cells with the learned potential PET-MAD, 64 runs (171 atoms): 2,274 to 5,690 s each on 4 vCPUs (AMD EPYC, Intel Xeon).", "r²SCAN relaxation, 128 runs (171 atoms): 137 to 883 s each on 16 vCPUs (AMD EPYC, Intel Xeon).", "HSE06 single point, 3 runs (171 atoms): 1,009 to 1,162 s each on 16 vCPUs (AMD EPYC)."]}